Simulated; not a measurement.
{"formula": "YbAu", "space_group": "Pm-3m", "property": "relaxed structure and formation energy", "method": {"name": "r²SCAN", "program": "our DFT code", "known_error": "On alloys and other crystals with few anions or none in our tests, it missed measured formation enthalpies by 0.05 eV per atom and volumes by 1.5% on average."}, "notes": ["A learned potential took the relaxation's first steps, and DFT finished it. No distortion of lower symmetry was looked for, except any that an order of spins or orbitals brings, so the crystal may be unstable against one.", "The values with spin–orbit coupling rest on a further run, with no atom moved. All the others leave it out. In our tests on six compounds, our DFT code and VASP differed by 0.01 eV per atom on average in the coupling's effect on the formation energy.", "The hull is built from a list of measured and predicted phases of these elements, in the same method. Most of those were relaxed by a learned potential and then loosely by DFT, which in a few left the potential's cell as it was.", "In our tests the cohesive energies of 22 transition metals missed by 0.4 eV per atom on average, and a compound carries its elements' errors in proportion.", "The states at the Fermi level are averaged over about 0.1 eV.", "The formation energy is relative to fcc Yb and fcc Au.", "A real form can lie above another if it is made at high pressure or temperature. DFT can also misrank two forms, as r²SCAN puts rutile above anatase, and hcp Co above bcc.", "r²SCAN binds trivalent Yb too weakly, by about 0.6 eV for each Yb atom beyond its usual error, and divalent YbCl₂ by 0.4, in our tests against measurement. It also puts Yb's filled 4f levels too high, which narrows the gap of a compound of divalent Yb or closes it."], "caution": "Some of these results are doubtful; see the notes after them.", "values": {"formation_energy_eV_per_atom": -0.923, "energy_above_hull_meV_per_atom": 22, "cohesive_energy_eV_per_atom": 3.65, "band_gap_eV": 0.0, "states_at_fermi_level_per_eV_per_atom": 0.98, "unenhanced_sommerfeld_coefficient_mJ_per_K2_per_mol_of_atoms": 2.32, "density_g_per_cm3": 13.6, "volume_Å3_per_atom": 22.59, "magnetic_order": "none", "formation_energy_with_spin_orbit_eV_per_atom": -0.958, "band_gap_with_spin_orbit_eV": 0.0, "states_at_fermi_level_with_spin_orbit_per_eV_per_atom": 1.9, "dimensions_of_bonding": 3, "is_polar": false, "nearest_neighbours_Å": {"Yb–Au": 3.08}, "neighbours": {"Yb": "8 Au at 3.08 Å and 6 Yb at 3.56 Å", "Au": "8 Yb at 3.08 Å and 6 Au at 3.56 Å"}, "lowest_mixture_of_other_formulas": [{"formula": "Yb5Au4", "space_group": "Pnma", "share_of_atoms": 0.562, "formation_energy_eV_per_atom": -0.893, "structure_is_from": "the Materials Project"}, {"formula": "Yb3Au4", "space_group": "R-3", "share_of_atoms": 0.438, "formation_energy_eV_per_atom": -0.911, "structure_is_by_analogy": true}], "energy_above_that_mixture_meV_per_atom": -22}, "measured": ["Measured at an unlisted temperature: a = 3.563 Å (Moriarty et al., Acta Crystallographica, 1966; COD 2310080). The relaxed volume is 0.1% smaller.", "Measured: volume 22.62 Å³/atom (diffraction)."], "structure": {"cell": {"a": 3.562}, "sites": [["Yb", "1a", 0, 0, 0], ["Au", "1b", 0.5, 0.5, 0.5]], "relaxed_in": "r²SCAN", "before_relaxation": {"source": "a measured one from the Crystallography Open Database", "space_group": "Pm-3m", "cell": {"a": 3.563}, "sites": [["Yb", "1a", 0, 0, 0], ["Au", "1b", 0.5, 0.5, 0.5]]}}, "notes_on_the_results": {"notes": ["The crystal lies 22 meV per atom above another structure of this formula, one from the Materials Project in space group Pnma. That structure has a formation energy of −0.946 eV per atom and 24.0 Å³ per atom, and is listed with 8 atoms in its primitive cell. On its own mesh of k-points, that structure's gap is zero in r²SCAN. The Materials Project or the COD lists a sample in that space group.", "The relaxed crystal is itself among the listed phases, one from the Materials Project, and the Materials Project or the COD lists a sample in its space group.", "No lower state came from starting with parallel or opposed spins. The first, coarse run had moments, which died in the relaxation.", "Spin–orbit coupling's change in the states at the Fermi level is so large that it may come from a sharp peak in the density of states, and is then unreliable."]}, "run_times": {"relaxation_and_ground_state": ["Our DFT code, r²SCAN single point, 10 runs: from 3 s (2 atoms, 1,372 k-points, light settings) to 35 s (4 atoms, 864 k-points, spin-polarised, light settings) on 4 vCPUs (AMD EPYC), summing to 2.2 min.", "Our DFT code, r²SCAN relaxation, 3 runs (2 atoms): from 21 s (4,394 k-points, 4 steps) to 93 s (2,048 k-points, spin-polarised, 7 steps) on 4 vCPUs (AMD EPYC), summing to 3.0 min.", "Our DFT code, r²SCAN single point with band energies (2 atoms, 11×11×11 k-mesh, bands at 176 k-points): 6 s on 4 vCPUs (AMD EPYC).", "Our DFT code, r²SCAN single point with density of states (2 atoms, 3,456 k-points): 8 s on 4 vCPUs (AMD EPYC).", "Our DFT code, r²SCAN+SOC single point with density of states (2 atoms, 3,456 k-points): 50 s on 4 vCPUs (AMD EPYC).", "Together these used 25 vCPU-minutes."]}}